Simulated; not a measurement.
{"material": "amorphous Si₅₂B₃₆Sr₁₂ oxide", "family": "silicate glasses and oxynitrides", "design": {"base": "Si", "second": "B", "second_percent": 36, "third": "Sr", "third_percent": 12, "fourth": null, "fourth_percent": 0, "nitrogen": 0}, "nominal_atomic_percent": {"B": 13.33, "O": 62.96, "Si": 19.26, "Sr": 4.44}, "method": "One cell of this glass, which learned potentials quenched from the melt and DFT then relaxed. One cell's values scatter about the glass's. Springs kept the hot anions from pairing. So fast a quench leaves more disorder than a real glass has, and the composition may really crystallise or unmix. VASP then calculated the cells in r²SCAN+rVV10 at one k-point, without spin. A cell counts as relaxed if no force is over 0.15 eV/Å. A learned potential proposes how the ions follow a strain or a field, and directions in which it slides are pinned. That can leave one cell's modulus a fifth too high. The moduli are Voigt's averages, an upper bound. Neighbours are counted within 1.32 times the cation's usual distance to its three nearest anions, and their means are over the cations. The mean bond length averages each kind of bond's median. The formation energy is from the elements' crystals and molecules, whose runs had their own cutoff and k-meshes, with no correction. The electrons' responses are plain r²SCAN's. The spectrum is of independent electrons on a finer mesh, with the empty bands raised by HSE06's shift. Tauc's line is fitted where α is 30,000 to 200,000 per cm, and no gap is given where it ends well below the cells' lowest transitions. The index is at 633 nm, from ε∞ in a finite field, with that spectrum's dispersion.", "check_against_measurements": {"summary": "Against measurements on dense films and bulk glasses of oxides and oxynitrides, this method's mean error, and its root-mean-square error in a change, were: density 1% low and 5% (45 cases); Young's modulus 18% low and 21% (29 cases); index 1% high and 3% (34 cases); dielectric constant κ 3% low and 37% (76 cases); Tauc gap 13% low and 23% (31 cases, and 1 with no value). Over amorphous materials of all sorts, they were 1% high and 2% for 50 bond lengths, and 1% high and 13% for 53 coordination numbers. No formation energy or thermal conductivity was compared.", "properties": {"density": {"bar": "met", "least_change_taken_as_resolved": "12%"}, "Young's modulus": {"bar": "missed, with an error in a change of 21% (23% among films), against a bar of 11% and 64% for predicting no change", "least_change_taken_as_resolved": "26%"}, "refractive index": {"bar": "missed, with an error in a change of 4.1% among films, against a bar of 3.5% and 19% for predicting no change", "least_change_taken_as_resolved": "7%"}, "dielectric constant κ": {"bar": "missed, with an error in a change of 37% (45% among films), against a bar of 15% and 90% for predicting no change", "least_change_taken_as_resolved": "57%"}, "Tauc gap": {"bar": "missed, with an error in a change of 23%, against a bar of 9% and 39% for predicting no change", "least_change_taken_as_resolved": "26%"}, "mean bond length": {"bar": "missed, with an error in a change of 2.7% among films, against a bar of 2% and 22% for predicting no change", "least_change_taken_as_resolved": "4%"}, "mean coordination number": {"bar": "missed, with an error in a change of 13% (15% among films), against a bar of 10% and 69% for predicting no change", "least_change_taken_as_resolved": "17%"}}}, "atoms_in_the_cell": {"B": 14, "O": 63, "Si": 19, "Sr": 4}, "density_g_per_cm3": 2.382, "youngs_modulus_gpa": 41.327, "mean_coordination": 3.892, "mean_bond_length_angstrom": 1.713, "formation_energy_ev_per_atom": -2.85, "static_dielectric_constant": 4.821, "refractive_index": 1.495, "tauc_gap_ev": 7.079, "bulk_modulus_gpa": 36.211, "shear_modulus_gpa": 15.776, "electronic_dielectric_constant": 2.208, "hse06_gap_between_levels_at_gamma_ev": 5.817, "failures": [], "structure_from_the_learned_potential": {"cubic_cell_side_angstrom": 11.218, "positions_angstrom": {"B": [[2.454, 11.068, 6.754], [10.352, 3.676, 5.215], [6.366, 0.392, 6.229], [10.051, 9.987, 7.38], [6.937, 2.194, 8.784], [0.774, 2.829, 4.739], [5.613, 3.549, 6.871], [5.171, 7.128, 4.902], [3.044, 9.24, 8.328], [0.495, 10.209, 0.267], [6.287, 5.789, 3.136], [10.776, 3.43, 9.712], [4.802, 5.133, 1.188], [4.619, 0.658, 3.43]], "O": [[10.788, 7.494, 1.07], [5.414, 2.02, 0.279], [0.619, 11.147, 3.686], [7.026, 1.066, 5.246], [0.976, 0.174, 10.977], [4.409, 9.143, 1.887], [2.832, 2.009, 11.088], [7.728, 2.756, 3.565], [6.506, 10.269, 0.72], [5.153, 5.755, 2.356], [2.455, 10.931, 5.421], [0.773, 7.917, 3.41], [2.625, 1.064, 7.392], [1.175, 9.571, 1.248], [5.038, 0.625, 6.539], [4.112, 10.926, 11.134], [4.37, 9.523, 8.318], [4.537, 1.357, 9.14], [4.519, 6.776, 6.052], [7.002, 3.188, 9.736], [1.902, 5.823, 10.267], [9.385, 6.801, 7.287], [5.404, 10.78, 3.659], [3.295, 0.523, 3.095], [0.575, 3.984, 5.505], [9.983, 7.421, 9.794], [3.49, 4.946, 0.909], [8.39, 8.454, 0.498], [2.218, 9.931, 7.489], [5.726, 4.661, 0.293], [10.211, 3.897, 10.884], [6.58, 2.577, 7.528], [5.948, 3.538, 5.47], [0.721, 6.59, 8.105], [10.687, 2.516, 4.409], [7.056, 10.647, 6.87], [5.163, 1.91, 3.568], [5.758, 4.868, 7.456], [6.161, 6.344, 4.376], [9.192, 10.387, 8.39], [0.463, 2.346, 1.205], [9.244, 4.142, 5.598], [2.54, 8.234, 9.111], [6.864, 9.476, 9.138], [9.782, 3.979, 2.276], [3.263, 5.868, 8.092], [10.895, 8.913, 7.71], [7.469, 5.231, 2.749], [6.888, 8.748, 2.745], [0.693, 2.568, 9.82], [4.999, 8.474, 10.661], [8.788, 10.541, 2.168], [1.907, 2.159, 4.552], [0.88, 4.875, 1.298], [10.136, 10.535, 6.178], [4.225, 3.084, 7.155], [7.693, 3.143, 1.041], [10.45, 3.805, 8.494], [7.356, 0.923, 9.069], [4.811, 8.325, 4.375], [5.587, 7.19, 8.458], [2.162, 7.189, 1.281], [10.597, 9.712, 10.89]], "Si": [[1.987, 0.573, 4.053], [2.101, 6.698, 8.936], [9.905, 8.263, 11.179], [5.007, 9.709, 0.499], [6.45, 3.24, 0.045], [1.235, 1.726, 11.13], [10.453, 7.419, 8.232], [0.893, 8.064, 1.867], [4.79, 6.149, 7.508], [2.101, 5.726, 0.677], [5.494, 8.647, 9.14], [7.63, 10.681, 8.386], [4.19, 1.529, 7.576], [6.434, 2.384, 4.473], [8.177, 3.824, 2.421], [5.399, 9.222, 3.168], [4.214, 1.26, 10.739], [7.754, 9.553, 1.551], [10.915, 3.795, 1.134]], "Sr": [[8.374, 4.806, 7.658], [9.434, 0.404, 4.085], [1.581, 3.775, 7.705], [0.665, 9.061, 5.304]]}}, "structure_relaxed_by_dft": {"cubic_cell_side_angstrom": 11.251, "positions_angstrom": {"B": [[2.374, 11.035, 6.791], [10.327, 3.811, 5.198], [6.369, 0.376, 6.202], [10.045, 9.894, 7.417], [6.933, 2.15, 8.784], [0.654, 2.821, 4.782], [5.588, 3.509, 6.881], [5.214, 7.138, 4.872], [2.964, 9.204, 8.345], [0.625, 10.408, 0.26], [6.337, 5.795, 3.099], [10.873, 3.451, 9.676], [4.746, 5.054, 1.216], [4.543, 0.676, 3.438]], "O": [[10.948, 7.873, 1.468], [5.532, 1.881, 0.257], [0.508, 11.152, 3.679], [6.992, 1.075, 5.204], [1.02, 0.333, 10.92], [4.433, 9.122, 1.873], [2.966, 2.047, 11.144], [7.691, 2.818, 3.545], [6.517, 10.225, 0.668], [5.185, 5.677, 2.354], [2.326, 10.91, 5.455], [1.533, 8.216, 3.397], [2.621, 0.985, 7.427], [1.462, 9.774, 1.124], [5.037, 0.561, 6.534], [4.123, 10.906, 11.146], [4.283, 9.524, 8.34], [4.565, 1.301, 9.146], [4.55, 6.722, 5.992], [6.998, 3.148, 9.739], [2.012, 5.705, 10.229], [9.177, 6.769, 7.902], [5.326, 10.823, 3.641], [3.204, 0.551, 3.162], [0.526, 4.048, 5.457], [10.405, 7.536, 10.145], [3.406, 4.939, 1.033], [8.529, 8.526, 0.622], [2.124, 9.89, 7.512], [5.593, 4.528, 0.27], [10.268, 3.897, 10.843], [6.574, 2.542, 7.524], [5.917, 3.521, 5.476], [0.639, 6.504, 8.179], [10.575, 2.547, 4.5], [7.117, 10.694, 6.829], [5.121, 1.923, 3.537], [5.709, 4.824, 7.482], [6.218, 6.387, 4.32], [9.177, 10.306, 8.421], [0.586, 2.489, 1.177], [9.262, 4.413, 5.519], [2.495, 8.165, 9.101], [6.788, 9.488, 9.085], [9.816, 3.975, 2.223], [3.2, 5.847, 7.975], [10.854, 8.792, 7.741], [7.537, 5.283, 2.694], [6.901, 8.832, 2.777], [0.861, 2.738, 9.834], [4.983, 8.449, 10.656], [8.703, 10.712, 2.206], [1.763, 2.099, 4.656], [0.776, 5.07, 1.235], [10.165, 10.458, 6.216], [4.203, 3.009, 7.158], [7.709, 3.186, 1.008], [10.499, 3.697, 8.436], [7.364, 0.879, 9.053], [4.857, 8.359, 4.4], [5.499, 7.188, 8.423], [2.216, 7.302, 1.006], [10.67, 9.925, 11.111]], "Si": [[1.877, 0.526, 4.093], [2.073, 6.626, 8.917], [10.094, 8.44, 0.213], [5.011, 9.676, 0.47], [6.457, 3.185, 0.023], [1.359, 1.862, 11.136], [10.465, 7.388, 8.518], [1.243, 8.312, 1.866], [4.757, 6.12, 7.464], [2.094, 5.77, 0.614], [5.434, 8.639, 9.121], [7.626, 10.668, 8.374], [4.189, 1.449, 7.585], [6.398, 2.399, 4.437], [8.206, 3.85, 2.391], [5.389, 9.262, 3.177], [4.282, 1.201, 10.754], [7.765, 9.631, 1.581], [10.958, 3.873, 1.075]], "Sr": [[8.359, 4.689, 7.679], [9.4, 0.38, 4.181], [1.635, 3.714, 7.622], [0.634, 8.964, 5.31]]}}, "run_times": ["melt and quench on the learned potential PET-MAD-S 1.6 (with VASP's single points, to correct its pressure), 6 runs (97 to 103 atoms): 4,350 to 5,106 s each on 4 vCPUs (Intel Xeon).", "r²SCAN+rVV10 relaxation in VASP, 6 runs (97 to 103 atoms): 294 to 1,303 s each on 16 vCPUs (AMD EPYC, Intel Xeon).", "r²SCAN response to a field in VASP, 4 runs (97 to 100 atoms): 801 to 1,680 s each on 16 vCPUs (AMD EPYC, Intel Xeon).", "r²SCAN+rVV10 force constants in VASP, 4 runs (97 to 100 atoms): 436 to 774 s each on 16 vCPUs (AMD EPYC, Intel Xeon).", "r²SCAN+rVV10 elastic constants in VASP, 6 runs (97 to 103 atoms): 683 to 1,530 s each on 16 vCPUs (AMD EPYC, Intel Xeon).", "HSE06 levels in VASP, 4 runs (97 to 100 atoms): 129 to 212 s each on 16 vCPUs (AMD EPYC).", "r²SCAN optical spectrum in VASP, 4 runs (97 to 100 atoms): 454 to 881 s each on 16 vCPUs (AMD EPYC, Intel Xeon).", "r²SCAN response to a field in VASP (again, by damped steps, as the Born charges had missed their sum rule), 2 runs (97 atoms): 1,309 to 3,187 s each on 16 vCPUs (AMD EPYC)."]}